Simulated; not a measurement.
{"formula": "Ga2AsP", "space_group": "R3m", "property": "point defect", "of": {"defect": "P vacancy"}, "method": {"name": "r²SCAN supercell at one k-point, searched from several starting structures in PBEsol, corrected for its size, and set against HSE06's band edges", "program": "VASP 6.6.1, with our DFT code for the band edges and the permittivity, and pydefect 0.10.1 for the correction", "known_error": "Seven anion vacancies' levels were 0.6 eV from measured ones on average; formation energies were 0.5 eV off for Schottky and Frenkel pairs, nearly all in halides, and a like calculation of neutral oxygen vacancies was 0.8 eV off."}, "notes": ["Charges from +3 to −3 were calculated, in a supercell of 48 atoms whose images lie 10.4 Å apart. There, at one mean-value k-point, away from Γ, VASP relaxed 21 defect structures with PBEsol, and then, with r²SCAN, the best at each charge that the defect held. A relaxation stops, often at its first step in the second functional, once it is predicted to gain under 4 meV more in the first or 8 meV in the second, and that gain is counted. One that runs out of steps may have up to 50 meV left. The size correction (after Kumagai and Oba) uses a static permittivity of 12.3 to 12.4 by axis.", "The remaining notes are on the crystal's structure and ground state.", "The gap in r²SCAN is typically 20 to 30% too narrow, by our tests."], "caution": "The crystal's structure or ground state is in some doubt; see the notes after the results.", "structure": {"cell": {"a": 3.93, "c": 19.261}, "sites": [["Ga", "3a", 0, 0, 0], ["Ga", "3a", 0, 0, 0.4952], ["As", "3a", 0, 0, 0.6224], ["P", "3a", 0, 0, 0.1226]], "relaxed_in": "r²SCAN", "starting_structure": "a calculated one from the Materials Project"}, "values": {"host_band_gap_eV": 1.85, "stable_charges": [1, 0, -1, -3], "further_charges_may_be_stable": true, "transition_levels": [{"charges": "+1/0", "above_valence_band_eV": 0.6, "below_conduction_band_eV": 1.25}, {"charges": "0/-1", "above_valence_band_eV": 0.7, "below_conduction_band_eV": 1.16}, {"charges": "-1/-3", "above_valence_band_eV": 1.06, "below_conduction_band_eV": 0.79}], "formation_energy_with_fermi_level_at_valence_band_top_eV": {"+1": 1.97, "0": 2.57, "-1": 3.27, "-2": 4.38, "-3": 5.39}, "formation_energy_with_fermi_level_in_mid_gap_eV": 2.34, "growth_for_these_energies": {"favours_the_defect": "most", "chemical_potentials_from_elements_at_0_K_eV": {"P": -1.05}, "in_equilibrium_with": ["the phases into which the crystal would decompose, in its place", "elemental Ga", "solid GaAs from the Materials Project"]}, "opposite_growth": {"chemical_potentials_from_elements_at_0_K_eV": {"P": -0.14}, "in_equilibrium_with": ["the phases into which the crystal would decompose, in its place", "elemental As", "solid GaP from the Materials Project"], "adds_to_formation_energy_eV": 0.91}, "unpaired_electrons": {"+1": 0, "0": 1, "-1": 0, "-3": 0}, "capture_of_a_carrier": {"charge_before": -3, "captures": "hole", "zero_phonon_line_eV": 1.01, "relaxation_energy_eV": 0.06, "mean_phonon_energy_meV": null, "huang_rhys_factor": null, "classical_barrier_to_nonradiative_capture_eV": null, "emission_peak_if_radiative_eV": 0.95, "emission_width_at_300_K_eV": 0.13}}, "ground_state": {"method": "r²SCAN", "program": "our DFT code", "energy_above_hull_meV_per_atom": 10, "magnetic_order": "none"}, "notes_on_the_results": {"notes": ["Aligned by the mean electrostatic potential, HSE06's valence-band top lies 0.20 eV below r²SCAN's, and its conduction-band bottom 0.21 eV above r²SCAN's, whose gap is 1.45 eV with the supercell's settings. Unless it is said below, a deep level stays put while those edges move, so its depth changes by that edge's shift.", "The level (−1/−3) takes more than one electron at once, but there the charge −2 lies 0.05 eV higher, so near that a negative U isn't shown.", "At a charge of +1, its 4 nearest Ga (at first 2.36 to 2.39 Å away) move by up to 0.4 Å outwards and 0.5 Å inwards. At a charge of 0, with one unpaired electron and 48% of the atoms' spin on two Ga, its 4 nearest Ga (at first 2.36 to 2.39 Å away) move by up to 0.3 Å outwards and 0.8 Å inwards. At a charge of −1, one Ga atom nearby moves 1.1 Å towards the site, and then has 3 As at 2.61 to 2.80 Å and 2 Ga at 2.67 Å. At a charge of −3, one Ga atom nearby moves 2.0 Å, into the empty site, and then has 3 Ga at 2.45 Å.", "These energies put the crystal 10 meV per atom above its competing phases of other formulas, which is within the functional's error, so it is taken as level with them, which narrows the chemical potentials' range or fixes them.", "At a charge of −3 the defect can capture a hole from the valence-band top, which frees 1.01 eV. The atoms then move, by 3.9 amu^½ Å in mass-weighted distance, and give 0.06 eV to phonons, so the emission peaks at 0.95 eV. They relax too little within the cell for the phonons' energy to be told from noise, but by a classical estimate the band is 0.13 eV wide at half its height at 300 K. As it came, that energy is 30 meV, for a Huang–Rhys factor of 2.1, which is only for information. The two states' parabolas cross 3.6 eV up, which is the classical barrier to capture without light. Any error in HSE06's gap passes into these energies. This capture is at the level (−2/−3), 1.01 eV above the valence-band top and 0.84 eV below the conduction-band bottom. That isn't among the levels above, since the state at a charge of −2 misses being stable by 0.05 eV where it comes nearest. In that state, with one unpaired electron and 39% of the atoms' spin on two Ga and one As, one Ga atom nearby moves 1.6 Å towards the site, and then has 3 Ga at 2.53 to 2.64 Å and 3 As at 2.98 to 3.03 Å. With so little relaxation the barrier can't be told from noise either. In our tests in GaN, this method's emission peaks were 0.15 to 0.9 eV too low.", "With the Fermi level less than 0.06 eV below the conduction-band bottom its energy is below zero, so it would form until it had pushed the Fermi level back.", "The size correction reaches 1.7 eV, so the energy at a charge of −3 is less sure. The charge 0 is stable by only 0.05 eV, which is within this method's error, so it may not be stable at all. At a charge of −3 it has in effect become Ga on P's site beside a vacancy of Ga. No barrier to that change was calculated, so a plain vacancy may persist, with other levels. Only the nearest neighbours are listed, so longer bonds may be left out.", "The remaining notes are on the crystal's structure and ground state.", "Another structure of this formula, one from Alexandria in space group I-42d, lies 6 meV per atom below the crystal."]}, "run_times": {"this_property": ["Our DFT code, r²SCAN single point (4 atoms, 108 k-points): 2 s on 4 vCPUs (AMD EPYC 9R45).", "Our DFT code, HSE06 single point with band energies (4 atoms, 196 k-points, bands at 1 k-point): 16 s on 16 vCPUs (AMD EPYC).", "Our DFT code, r²SCAN single point with band energies (4 atoms, 256 k-points, bands at 4 k-points): 5 s on 4 vCPUs (Intel Xeon 6975P-C).", "Our DFT code, r²SCAN DFPT Γ-point phonons, permittivity and Born charges with their ground state (4 atoms, 256 k-points, 864-point k-mesh for the density and further k-points of its own for the field's response): 1.8 min on 4 vCPUs (AMD EPYC).", "pydefect, finite-size charge corrections, 24 runs: 1 to 3 s each on 4 vCPUs (AMD EPYC), summing to 46 s.", "Its runs, timed or not, include those on the perfect crystal, and any on an element, but not those behind its hull of competing phases."]}}